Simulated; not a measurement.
{"formula": "RbAgOsBr6", "space_group": "C2", "property": "magnetic ground state among collinear orders", "method": {"name": "r²SCAN+rVV10", "program": "dft", "known_error": "On insulators without a U in our tests, it told rightly whether a magnet has a net moment or is an antiferromagnet in 124 of 135, missed measured ordered moments by 0.4 μB on average, and gave an order to 9 of 22 that really have none. Its competing phases and elements may have used any of our builds. Put on one zero, their energies agreed within 0.13 meV per atom in nine of ten, but about one magnetic run in fifty ended in another state."}, "notes": ["The moments are spins alone, and a site's is that within a sphere whose radius is about 0.4 of its atom's shortest bond. That holds only a third to three quarters of a 4d or 5d ion's spin.", "A label such as Br2 counts that element's sites, in the structure's order.", "The values with spin–orbit coupling rest on a further run, with no atom moved and the spins started along c. All the others leave it out.", "Without a U, the gap in r²SCAN+rVV10 of a compound with moments on an open d shell can be several times too narrow.", "The magnetic orders were compared without spin–orbit coupling, which is strong on Os, and can change which is lowest."], "caution": "Some of these results are doubtful; see the notes after them.", "structure": {"cell": {"a": 7.311, "b": 11.602, "c": 14.241, "beta": 92.24}, "sites": [["Rb", "2a", 0, 0, 0], ["Rb", "2b", 0, 0, 0.5], ["Ag", "4c", 0.0001, 0.6945, 0.2494], ["Os", "4c", 0.0002, 0.3363, 0.7484], ["Br", "4c", 0.144, 0.492, 0.3477], ["Br", "4c", 0.1493, 0.4909, 0.8444], ["Br", "4c", 0.1676, 0.19, 0.846], ["Br", "4c", 0.1711, 0.1916, 0.3488], ["Br", "4c", 0.2432, 0.8254, 0.3627], ["Br", "4c", 0.2433, 0.8288, 0.8597]], "relaxed_in": "r²SCAN+rVV10", "starting_structure": "a calculated one from the Alexandria database"}, "values": {"magnetic_order": "antiferromagnetic", "kind_of_order_is_decided_in_this_method": true, "net_moment_μB_per_formula_unit": 0.0, "site_moments_μB": {"Os": [1.2, -1.2], "Br2": [0.04, -0.04], "Br1": [0.04, -0.04], "Br3": [0.04, -0.04], "Br4": [0.04, -0.04]}, "with_spin_orbit": {"sizes_of_spin_moments_μB": {"Os": 1.09}}, "without_it_on_the_same_k_points": {"sizes_of_spin_moments_μB": {"Os": 1.2}}, "list_of_orders": [{"order": "spins opposed in none of the Os–Os pairs at 7.02 Å and all at 7.15 Å", "energy_meV_per_magnetic_atom": -0.9}, {"order": "spins opposed in none of the Os–Os pairs at 7.02 Å and half at 7.15 Å", "energy_meV_per_magnetic_atom": -0.4}, {"order": "parallel spins", "energy_meV_per_magnetic_atom": 0}, {"order": "the ground state's order (spins opposed in 2/3 of the Os–Os pairs at 7.02 Å and half at 7.15 Å)", "energy_meV_per_magnetic_atom": 1.2}]}, "ground_state": {"method": "r²SCAN+rVV10", "program": "dft", "energy_above_hull_meV_per_atom": 84}, "notes_on_the_results": {"notes": ["By their coarse meshes of k-points, the list's energies can be several meV off.", "The crystal's relaxation began in space group P312 with 9 atoms in the primitive cell, and didn't keep that symmetry.", "Spins are opposed in all of the Os–Os pairs at 6.86 Å and in none at 7.07 Å. With its spins parallel, the net moment is 2.00 μB per formula unit, which counts the spin outside the spheres too.", "This is the lowest state found from seven collinear starts. The list's distances and energies, per Os, are from rougher runs with fewer k-points, on the structure to which parallel spins first relaxed. With the two compared states relaxed and with the full k-points, this state lies 9.1 meV per Os below parallel spins. The order that is lowest in the list has no final run to set against this one, so the pattern of the opposed spins is in doubt. The list leaves out further states, from +2.3 up.", "This order ends lower than in the list, after a relaxation that strains the crystal by up to 4.8% and shifts atoms by up to 0.27 Å.", "Parallel spins gain 13.1 meV per Os by a distortion that changes the crystal's symmetry, to which an opposed order led, and the comparison allows for that.", "The ground state's band edges weren't searched for again with spin–orbit coupling, so its gap with that may be too wide."]}}